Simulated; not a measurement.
{"formula": "Rb2Pd3Se4", "space_group": "Fddd", "property": "point defect", "of": {"defect": "Rb on Pd's site", "site": ["Pd", "8a", 0.125, 0.125, 0.125]}, "method": {"name": "HSE06 supercell at one k-point, with the atoms held where r²SCAN+rVV10 left them after a search in PBEsol, and corrected for its size", "program": "VASP 6.6.1, with our DFT code for the band gap and the permittivities, and pydefect 0.10.1 for the correction"}, "notes": ["Only the nearest neighbours are listed, so longer bonds may be left out."], "caution": "Some of these results are doubtful; see the notes after them.", "values": {"host_band_gap_eV": 1.63, "stable_charges": [0, -1], "transition_levels": [{"charges": "0/-1", "above_valence_band_eV": 0.59, "below_conduction_band_eV": 1.03}]}, "structure": {"origin_choice": 2, "cell": {"a": 6.36, "b": 11.051, "c": 26.861}, "sites": [["Rb", "16g", 0.125, 0.125, 0.5502], ["Pd", "8a", 0.125, 0.125, 0.125], ["Pd", "16g", 0.125, 0.125, 0.3746], ["Se", "32h", 0.1217, 0.2914, 0.0637]], "relaxed_in": "r²SCAN+rVV10", "starting_structure": "a calculated one from the Materials Project"}, "ground_state": {"method": "r²SCAN+rVV10", "program": "our DFT code", "energy_above_hull_meV_per_atom": 0, "magnetic_order": "none"}, "notes_on_the_results": {"notes": ["Charges from +1 to −1 were calculated, in a supercell of 54 atoms whose images lie 11.0 Å apart. There, at one mean-value k-point, away from Γ, VASP relaxed ten defect structures with PBEsol, and then, with r²SCAN+rVV10, the best at each charge that the defect held. A relaxation stops, often at its first step in the second functional, once it is predicted to gain under 4 meV more in the first or 8 meV in the second, and that gain is counted. One that runs out of steps may have up to 50 meV left. The size correction (after Kumagai and Oba) uses a static permittivity of 8.7 to 10.7 by axis. Of two sites it is on the one that is lowest at a charge of −1, by 0.18 eV in PBEsol. Its other charges were started only there, and on another site its levels may differ.", "VASP then ran HSE06 on two of the defect's structures and on the perfect cell, with the atoms held. Those are the states that were stable in r²SCAN or might become so, and the hybrid hasn't tested any other charge. The valence-band top is the perfect cell's highest level, moved by r²SCAN's step from its k-point to the true top, and the gap of 1.6 eV is HSE06's by our DFT code.", "As the Fermi level rises through the gap, the defect's charge goes from 0 to −1. (0/−1) lies 0.59 eV above the valence-band top and 1.03 eV below the conduction-band bottom. No positive state was found to be stable in the gap.", "Counting from the valence-band top, the study from r²SCAN+rVV10's energies, in the same gap, has (0/−1) at 0.67 eV.", "At a charge of −1, it has 2 Pd at 3.07 Å, 4 Se at 3.08 Å and 2 Rb at 3.25 Å, where Pd had 4 Se at 2.47 Å and 2 Pd at 3.19 Å, and lies 1.0 Å off the site. At a charge of 0, with one unpaired electron, it has 4 Se at 3.11 Å, 2 Pd at 3.11 Å and 2 Rb at 3.26 Å, where Pd had 4 Se at 2.47 Å and 2 Pd at 3.19 Å, and lies 1.0 Å off the site.", "The remaining notes are on the crystal's structure and ground state.", "At its size, the gap in r²SCAN+rVV10 is typically 20 to 40% too narrow, by our tests, and can be under half the real one."], "on_the_method": {"known_error": "This sort of defect wasn't checked systematically, but donors' levels deeper than 0.1 eV were 0.3 eV from measured ones on average, and anion vacancies' 0.5 eV."}}, "run_times": {"this_property": ["Our DFT code, r²SCAN single point, 2 runs (18 atoms): 17 s (20 k-points) and 32 s (96 k-points) on 4 vCPUs (AMD EPYC).", "Our DFT code, r²SCAN single point with band energies, 3 runs (18 atoms, 20 k-points): from 12 s (bands at 34 k-points) to 15 s (bands at 43 k-points) on 16 vCPUs (AMD EPYC), summing to 40 s.", "Our DFT code, HSE06 single point with band energies (18 atoms, 50 k-points, bands at 4 k-points): 5.9 min on 32 vCPUs (AMD EPYC).", "Our DFT code, r²SCAN single point with band energies (18 atoms, 75 k-points, bands at 4 k-points): 14 s on 4 vCPUs (AMD EPYC).", "Our DFT code, r²SCAN DFPT Γ-point phonons, permittivity and Born charges with their ground state (18 atoms, 75 k-points, further k-points of its own for the field's response): 2.0 min on 16 vCPUs (AMD EPYC).", "pydefect, finite-size charge corrections, 18 runs: 2 to 3 s each on 4 vCPUs (AMD EPYC), summing to 41 s.", "Its runs, timed or not, include those on the perfect crystal, and the semilocal search for the defect's structures."]}}